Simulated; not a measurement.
{"formula": "UNi2Sn", "space_group": "Fm-3m", "property": "magnetic ground state among collinear orders", "method": {"name": "r²SCAN", "program": "dft", "known_error": "On compounds of Ce, Yb and the actinides in our tests, it told rightly whether a magnet has a net moment or is an antiferromagnet in 29 of 41, and gave moments to 30 of 43 that have no magnetic order."}, "notes": ["The moments are spins alone, and a site's is that within a sphere whose radius is about 0.4 of its atom's shortest bond.", "The values with spin–orbit coupling rest on a further run, with no atom moved and the spins started along c. All the others leave it out.", "A partly filled 5f shell has several states in r²SCAN, and a calculation can end in one that is up to 0.1 eV per atom above the lowest, with another gap and another ranking of the magnetic orders. In our tests, r²SCAN's volumes for metals with moments on uranium ran from 4% too small to 7% too large.", "The moments on uranium are the spins alone, without the orbital moment, which opposes the spin and is usually as large or larger. The real moments on uranium, and their order, may be quite different, and in many such metals they vanish.", "The fillings of the 5f orbitals in these states weren't compared, so some of the difference between them may not be a coupling of the spins.", "DFT can miss strong correlation in the 5f bands of uranium, so the real states at the Fermi level may be quite different.", "r²SCAN can give a metal moments that are too large, or that the real one lacks, and can choose the wrong order."], "caution": "Some of these results are doubtful; see the notes after them.", "values": {"magnetic_order": "antiferromagnetic", "kind_of_order_is_decided_in_this_method": true, "net_moment_μB_per_formula_unit": 0.0, "site_moments_μB": {"U": [1.92, -1.92]}, "with_spin_orbit": {"sizes_of_spin_moments_μB": {"U": 1.71}}, "without_it_on_the_same_k_points": {"sizes_of_spin_moments_μB": {"U": 1.92}}, "list_of_orders_from_another_structure_or_filling": [{"order": "the ground state's order (spins opposed in 2/3 of the U–U pairs at 4.58 Å and none at 6.48 Å)", "energy_meV_per_magnetic_atom": -76}, {"order": "spins opposed in half of the U–U pairs at 4.58 Å and all at 6.48 Å", "energy_meV_per_magnetic_atom": -51}, {"order": "spins opposed in 2/3 of the U–U pairs at 4.58 Å and 1/3 at 6.48 Å", "energy_meV_per_magnetic_atom": -48}, {"order": "parallel spins on U with Ni opposed", "energy_meV_per_magnetic_atom": 0}]}, "structure": {"cell": {"a": 6.486}, "sites": [["U", "4a", 0, 0, 0], ["Ni", "8c", 0.25, 0.25, 0.25], ["Sn", "4b", 0.5, 0.5, 0.5]], "relaxed_in": "r²SCAN", "starting_structure": "a measured one from the Crystallography Open Database"}, "ground_state": {"method": "r²SCAN", "program": "dft", "energy_above_hull_meV_per_atom": 49}, "notes_on_the_results": {"notes": ["By their coarse meshes of k-points, the list's energies can be several meV off.", "The runs in the list of orders had another structure, spin state or filling of the orbitals than the ground state, so their energies don't measure the coupling of its spins.", "Spins are opposed in 2/3 of the U–U pairs at 4.59 Å and in none at 6.49 Å. The spins form alternating (100) layers, 3.2 Å apart.", "This is the lowest state found from five collinear starts. The list's distances and energies, per U, are from rougher runs with fewer k-points, on the structure to which parallel spins first relaxed. With the two compared states relaxed and with the full k-points, this state lies 44 meV per U below parallel spins. The list leaves out the state without moments, which lies at +274.", "Parallel spins gain 46 meV per U by a distortion that changes the crystal's symmetry, to which an opposed order led, and the comparison allows for that. Much of that gain may come from another filling of the f orbitals, and not from the atoms' moves.", "In its magnetic order, a distortion strains the crystal by up to 1.4%, which is averaged out in the structure that is given."]}}